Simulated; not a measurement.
{"reaction": "[Sc(C₆H₄O₂)(H₂O)₄]⁺ ⇌ [Sc(C₆H₄O₂)(OH)(H₂O)₃] + H⁺", "what": "Loss of a proton from Sc(III) with 1 × catecholate, at a net charge of +1", "ligand": {"name": "catecholate", "as_a_neutral_molecule": "C₆H₆O₂", "SMILES_without_its_movable_protons,_and_with_its_donors_numbered": "[O-:1]c1ccccc1[O-:2]"}, "about": "An equilibrium in water at 25 °C and infinite dilution, of the sort that decides what wet etches, cleans and polishes dissolve and keep in solution. A complex here has one central atom, and is given in its lowest form found, with whatever number of bound waters that has. Ions and ligands are crossed to fill series, so many of these species would really precipitate, polymerise or react further, or form too slowly to be seen, and none of that is considered.", "series": ["Loss of a proton from M(III) with 1 × catecholate, at a net charge of +1", "Loss of a proton from Sc(III) with 1 × L, at a net charge of +1", "Loss of a proton from Sc(III) with n × catecholate, at a net charge of +3 − 2n", "Loss of a proton from Sc(III) with 1 × catecholate, at a net charge of q"], "method": {"solvent": "There are two models of the water, both inside a continuum. The fuller one gives each solute 12 explicit outer waters, beyond any that are bound to its centre. The other has no outer waters. The continuum has no hydrogen bonds, and hydrates small or highly charged ions too weakly, so without outer waters a reaction that neutralises charge is often too favourable by many powers of ten.", "structures": "The learned potential OrbMol-v2, with a cheap continuum and corrections from DFT, searched the number of bound waters, the donors, the protons' places, the shape and the conformation. The lowest forms were then relaxed in B3LYP-D4 by PySCF, in C-PCM water with SMD's radii, with def2-SVP on H to F, def2-TZVP on heavier atoms (less the main groups' f functions), and diffuse functions on N, chalcogens and halogens. They were ranked by their free energy in ωB97M-V, the main method, less 8 kJ/mol for each bound water, which is our estimate of its gain from outer waters. The lowest was given outer waters, as were any close second and any likely form with one or two more bound waters, which may last only among outer ones. The lowest of those was then taken, by that method and the potential's vibrations, or by DFT's own where those were in doubt. It's used in every method. The model with no outer waters uses the form from which that cluster was begun, which needn't be its own lowest. Except under its clusters, a species is described below as it is with no outer waters.", "outer_waters": "The learned potential searched about 250 arrangements of the outer waters on that form, and B3LYP-D4 relaxed the whole of the likeliest cluster in which the solute keeps its protons and ligands. Its vibrations are from one-sided differences of DFT's forces, less the potential's estimate of their anharmonic error. A solute X has the chemical potential of X(H₂O)₁₂, less that of (H₂O)₁₂ at a twelfth of the liquid's concentration. One minimum so stands for the liquid's many arrangements. Bound waters may come off as it relaxes, which leaves more than 12 outer ones, and those further ones are subtracted at water's own chemical potential. The solute's conformation isn't searched again among the waters, so it may keep an inner hydrogen bond that they would really open. A free ligand, or an ion with only water's ligands, usually has the mean of two or three independent searches. Any CCSD(T) value with outer waters is ωB97M-V's, plus what CCSD(T) changes in the reaction without them, in which each proton is for this counted as H₃O⁺ less H₂O. There is none if a species has another form among the waters.", "free_energies": "All methods share the terms for nuclear motion: a rigid rotor with B3LYP-D4's unscaled harmonic vibrations, from differences of its forces, with Grimme's free-rotor entropy for modes under about 100 cm⁻¹. Small imaginary wavenumbers, which waters' nearly free turns often give, count as real. The terms include the spin's multiplicity and the symmetry number, which for a complex and its clusters is that of its donors on the nearest ideal polyhedron, halved if it's chiral and its ligand isn't. A linear complex has the whole molecule's, if that is larger. Other forms, conformers and orbital degeneracy aren't counted. Solutes are at 1 mol/L, and water is the pure liquid.", "energies": "Final energies are single points by PySCF, in the def2-TZVPD basis with density fitting, in SMD's continuum of water at 25 °C, with SMD18's radii for Br and I and at least 2 Å for each metal. Elements past Kr have def2's scalar-relativistic core potentials, and there is no other relativity, no spin–orbit coupling and no counterpoise correction. The second continuum is C-PCM, with 1.2 times the van der Waals radii (1.32 Å for H, and at least 2.4 Å for metals) and no surface tensions. The values in a vacuum are on the same structures. There most ions with two or more negative charges don't bind their last electrons, which only the basis holds in. CCSD(T) is a composite estimate of its basis limit in a vacuum, with ωB97M-V's solvation energy added: Hartree–Fock in quadruple zeta, MP2's correlation extrapolated from triple and quadruple zeta (both by PySCF), and Psi4's DLPNO-CCSD(T) less its local MP2 in triple zeta, with its normal cut-offs, but for a tight one on pairs and looser ones on triples. The bases are jun-cc-pV(n+d)Z for H, B to F and Al to Cl, cc-pwCVnZ for the d block, and aug-cc-pwCVnZ less its highest diffuse shell for the heavier p block, with core potentials from Cu on. The d block's outer cores and the heavier p block's d shells are correlated, and other cores are frozen. On 14 small reactions of ours, the local approximation was 0.014 eV (0.6% of their mean size) from canonical CCSD(T) on average, and at most 0.04 eV (3%), and bound every complex a little too weakly.", "water": "With outer waters, a water molecule's chemical potential is the step from (H₂O)₁₂ to (H₂O)₁₃, by the means of about 16 searches of each. Without them, it's that of one molecule in the continuum, at 55.34 mol/L.", "protons": "With outer waters, the proton's chemical potential is calculated, as the step from (H₂O)₁₂ to H⁺(H₂O)₁₂. Without them it isn't calculated: its hydration free energy is −1112.5 kJ/mol, which Tissandier and colleagues derived from measurements (as given by Kelly, Cramer and Truhlar, J. Phys. Chem. B 111, 408).", "properties": "Charges, spins and Wiberg's bond orders are of ωB97M-V's orbitals in SMD, in intrinsic atomic orbitals that are built on the free atoms' Hartree–Fock orbitals. The frontier levels are that calculation's too, where the lowest empty one is often a diffuse state, and the dipole is about the centre of mass.", "tests": "Of 464 species that were searched again with twice the starts, 13 came out over 14 kJ/mol lower with outer waters, which is 2.5 powers of ten in a constant, and 13 as much higher. The largest fall was 25 kJ/mol. Of 925 searches of outer waters on ions that had several, 1 ended over 25 kJ/mol above their middle one, or the lower of two. Such a stray is left out, but wouldn't be noticed in a complex with a ligand, which nearly always has only one. In 189 reactions with no outer waters, ωB97M-V/def2-QZVPPD was 2.9 kJ/mol from the main method on average (4.2% of their free energies' mean size). In 189 reactions with no outer waters, ωB97M-V by Psi4 was 0.9 kJ/mol from the main method on average (1.3% of their free energies' mean size).", "runs": "The runs below include those on rival forms, whose warnings needn't apply to the forms that are used."}, "results": [{"model": "with 12 outer waters", "equation": "[Sc(C₆H₄O₂)(H₂O)₄]⁺ ⇌ [Sc(C₆H₄O₂)(OH)(H₂O)₃] + H⁺", "known_error": "Against 183 pKa values of complexes and oxoacids that were measured, or follow from measured constants, ωB97M-V's values with 12 outer waters were 1.6 powers of ten off on average (26% of their mean size), with a mean error of −0.3. The other methods' average misses were: PBE0-D3(BJ) 2.2, r²SCAN-D4 2.6, CCSD(T) 2.1 (on 81). Between like-charged cases that differ only in the ion or the ligand, the 1548 changes were off by 55% of their measured mean size, and 90% of the 1221 of a power of ten or more had the right sign. Within one oxidation state, the 563 changes were off by 80% of their measured mean size, and 85% of the 362 of a power of ten or more had the right sign. The check of ωB97M-V, whose marks were 2 powers of ten, 50% and 85%, was missed. For the 50 with this case's charges, the mean error was −0.1, with a standard deviation of 2.5. For the 4 with this ion, the mean error was −0.2. Too few have this ligand to give an error for those.", "scatter": "Independent searches of one solute's outer waters scatter by about 6 kJ/mol, which here is a standard deviation of about 1.4 in the value.", "pKa": {"ωB97M-V": 7.1, "PBE0-D3(BJ)": 6.3, "r²SCAN-D4": 4.7, "CCSD(T)": 7.8}, "agreement": "The 4 methods agree in sign, and span 3.1, or 44% of ωB97M-V's value. They share the structures and the model of the water, whose errors aren't in that spread."}, {"model": "with no outer waters", "equation": "[Sc(C₆H₄O₂)(H₂O)₄]⁺ ⇌ [Sc(C₆H₄O₂)(OH)(H₂O)₃] + H⁺", "known_error": "Against 184 pKa values of complexes and oxoacids that were measured, or follow from measured constants, ωB97M-V's values with no outer waters were 3.7 powers of ten off on average (61% of their mean size), with a mean error of −1.6. The other methods' average misses were: PBE0-D3(BJ) 3.7, r²SCAN-D4 3.6, LC-ωPBE-D3(BJ) 3.8, CCSD(T) 4.3 (on 98). Between like-charged cases that differ only in the ion or the ligand, the 1583 changes were off by 91% of their measured mean size, and 87% of the 1256 of a power of ten or more had the right sign. Within one oxidation state, the 564 changes were off by 118% of their measured mean size, and 85% of the 363 of a power of ten or more had the right sign. The check of ωB97M-V, whose marks were 2 powers of ten, 50% and 85%, was missed. For the 50 with this case's charges, the mean error was −2.6, with a standard deviation of 3.1. For the 4 with this ion, the mean error was −1.9. Too few have this ligand to give an error for those.", "pKa": {"ωB97M-V": 4.4, "PBE0-D3(BJ)": 7.0, "r²SCAN-D4": 5.4, "LC-ωPBE-D3(BJ)": 7.3, "CCSD(T)": 6.7}, "agreement": "The 5 methods agree in sign, and span 2.9, or 66% of ωB97M-V's value. They share the structures and the model of the water, whose errors aren't in that spread.", "in_another_continuum": {"ωB97M-V in C-PCM": 2.6}}], "free_energy's_parts_kJ_per_mol": {"ωB97M-V energy in a vacuum": 995.6, "ωB97M-V SMD solvation": 189.7, "the protons' cited hydration": -1112.5, "B3LYP-D4 nuclear motion, with spin and symmetry": -47.8, "total with no outer waters": 24.9, "ωB97M-V change to the model with outer waters": 15.5, "total with 12 outer waters": 40.5}, "species": [{"species": "[Sc(C₆H₄O₂)(H₂O)₄]⁺", "spin": "singlet", "coordination_number": 6, "shape": "octahedral", "opposite_each_other": ["H₂O and H₂O", "H₂O and phenolic O of C₆H₄O₂", "H₂O and phenolic O of C₆H₄O₂"], "bonds_to_the_centre": [{"donor": "phenolic O of C₆H₄O₂", "B3LYP-D4_lengths_Å": [2.005, 2.019], "ωB97M-V_bond_orders": [0.64, 0.61]}, {"donor": "H₂O", "B3LYP-D4_lengths_Å": [2.193, 2.195, 2.213, 2.214], "ωB97M-V_bond_orders": [0.34, 0.34, 0.32, 0.31]}], "ωB97M-V_charges_e": {"Sc": 1.46, "C₆H₄O₂": -1.21, "H₂O, on average": 0.19}, "most_positive_proton": {"on": "O", "ωB97M-V_charge_e": 0.444, "B3LYP-D4_bond_length_Å": 0.971}, "ωB97M-V_levels_eV": {"highest filled": -7.642, "lowest empty": 0.441}, "ωB97M-V_dipole_D": 21.64, "ωB97M-V_SMD_solvation_energy_kJ_per_mol": -408.2, "CCSD_T1_diagnostic": 0.0155, "B3LYP-D4_zero_point_energy_kJ_per_mol": 478.0, "symmetry_number": 2, "searched": {"relaxations by the learned potential": 176, "constitutions ranked by DFT": 26, "forms that DFT began to relax": 9}, "other_forms": [{"form": "[Sc(C₆H₄O₂)(H₂O)₅]⁺", "spin": "singlet", "shape": "pentagonal bipyramidal", "donors": {"phenolic O of C₆H₄O₂": 2, "H₂O": 5}, "free_energy_above_it_with_no_outer_waters_kJ_per_mol": {"ωB97M-V": 5.1, "PBE0-D3(BJ)": 10.2, "r²SCAN-D4": 1.1, "LC-ωPBE-D3(BJ)": 12.4}}, {"form": "[Sc(C₆H₅O₂)(OH)(H₂O)₃]⁺", "spin": "singlet", "shape": "octahedral", "donors": {"phenolic O of C₆H₅O₂": 1, "phenolic OH of C₆H₅O₂": 1, "OH": 1, "H₂O": 3}, "the_ligands'_movable_protons_are_on": {"phenolic O, bound to the centre": 1}, "free_energy_above_it_with_no_outer_waters_kJ_per_mol": {"ωB97M-V": 15.5, "PBE0-D3(BJ)": 16.8, "r²SCAN-D4": 18.2, "LC-ωPBE-D3(BJ)": 14.6}}], "B3LYP-D4_harmonic_wavenumbers_cm⁻¹": "13i 27 37 67 82 92 95 105 112 126 136 145 192 198 202 209 249 261 278 283 323 323 357 377 384 453 466 469 508 513 522 551 582 604 642 756 767 815 870 872 943 987 1036 1104 1143 1213 1276 1280 1366 1474 1506 1562 1563 1568 1575 1620 1625 3167 3174 3181 3191 3744 3744 3751 3754 3819 3820 3829 3832", "B3LYP-D4_atoms_Å": "Sc 0.000 0.000 0.000; O 0.645 1.266 1.413; C 1.953 1.162 1.730; C 2.606 1.936 2.691; C 3.977 1.734 2.932; C 4.685 0.765 2.217; C 4.035 -0.020 1.247; C 2.674 0.173 0.999; O 1.949 -0.518 0.097; H 2.042 2.692 3.244; H 4.487 2.342 3.685; H 5.750 0.611 2.409; H 4.581 -0.781 0.683; O 0.177 1.475 -1.614; O -2.129 0.592 -0.113; O -0.244 -1.602 -1.508; O -0.769 -1.441 1.466; H -0.131 1.274 -2.513; H 1.000 1.981 -1.712; H -2.429 1.420 -0.523; H -2.777 0.369 0.574; H -1.001 -1.655 -2.114; H 0.512 -1.997 -1.972; H -0.996 -2.343 1.185; H -0.312 -1.528 2.319", "forms_compared_with_outer_waters": {"about": "Each is from its own search, and as DFT left it. Their free energies are by ωB97M-V and the learned potential's vibrations, and are unsure by about 10 kJ/mol. ", "forms": [{"form": "[Sc(C₆H₄O₂)(H₂O)₄]⁺", "spin": "singlet", "shape": "octahedral", "donors": {"phenolic O of C₆H₄O₂": 2, "H₂O": 4}, "free_energy_kJ_per_mol": 0}, {"form": "[Sc(C₆H₄O₂)(H₂O)₅]⁺", "spin": "singlet", "shape": "capped trigonal prismatic", "donors": {"phenolic O of C₆H₄O₂": 2, "H₂O": 5}, "free_energy_kJ_per_mol": 4}, {"form": "[Sc(C₆H₄O₂)(H₂O)₅]⁺", "spin": "singlet", "shape": "pentagonal bipyramidal", "donors": {"phenolic O of C₆H₄O₂": 2, "H₂O": 5}, "free_energy_kJ_per_mol": 10}]}, "its_clusters_with_outer_waters": [{"hydrogen_bonds_given_to_the_outer_waters": 8, "hydrogen_bonds_taken_from_them": 5, "ωB97M-V_charge_on_them_e": 0.38, "B3LYP-D4_bonds_to_the_centre_Å": {"phenolic O of C₆H₄O₂": [2.069, 2.074], "H₂O": [2.133, 2.17, 2.17, 2.172]}, "ωB97M-V_chemical_potential_less_that_with_no_outer_waters_kJ_per_mol": -46.1}], "the_first_cluster's_B3LYP-D4_atoms_Å": "Sc 0.000 0.000 0.000; O 0.400 1.540 1.331; C 1.661 1.560 1.820; C 2.119 2.475 2.771; C 3.450 2.411 3.216; C 4.316 1.437 2.710; C 3.864 0.515 1.752; C 2.542 0.573 1.306; O 2.017 -0.265 0.381; H 1.432 3.232 3.158; H 3.805 3.128 3.960; H 5.351 1.390 3.059; H 4.531 -0.251 1.347; O 0.502 1.208 -1.731; O -2.017 0.660 -0.212; O -0.185 -1.695 -1.346; O -0.700 -1.385 1.517; H -0.178 1.297 -2.460; H 1.365 0.960 -2.130; H -2.340 1.521 -0.592; H -2.750 0.169 0.223; H -0.907 -1.582 -2.022; H 0.615 -2.028 -1.830; H -0.294 -2.304 1.490; H -0.670 -1.084 2.473; O 0.477 -3.754 1.442; H 0.014 -4.380 0.866; H 1.319 -3.525 0.962; O -0.426 3.904 0.211; H 0.311 4.226 -0.329; H -0.097 3.064 0.619; O -1.509 1.450 -3.443; H -2.013 2.025 -2.831; H -1.884 0.546 -3.331; O -0.685 -0.493 4.017; H -1.334 -0.944 4.578; H -1.055 0.412 3.854; O 2.979 0.061 -2.137; H 2.828 -0.059 -1.165; H 3.857 0.458 -2.233; O 2.106 -2.489 -2.534; H 2.548 -1.608 -2.602; H 2.126 -2.880 -3.420; O -4.350 -1.870 -1.512; H -4.078 -1.696 -0.581; H -5.123 -1.304 -1.658; O -3.442 -1.283 1.030; H -3.978 -1.241 1.836; H -2.527 -1.507 1.314; O 2.728 -2.886 0.214; H 2.545 -1.920 0.338; H 2.617 -3.003 -0.750; O -2.221 -1.217 -3.045; H -2.271 -1.753 -3.851; H -3.038 -1.441 -2.522; O -2.488 3.025 -1.305; H -1.758 3.459 -0.786; H -3.293 3.534 -1.125; O -1.473 1.989 3.212; H -2.340 1.953 2.781; H -0.816 1.897 2.473"}, {"species": "[Sc(C₆H₄O₂)(OH)(H₂O)₃]", "spin": "singlet", "coordination_number": 6, "shape": "distorted octahedral", "opposite_each_other": ["H₂O and OH", "H₂O and phenolic O of C₆H₄O₂", "H₂O and phenolic O of C₆H₄O₂"], "bonds_to_the_centre": [{"donor": "phenolic O of C₆H₄O₂", "B3LYP-D4_lengths_Å": [2.049, 2.052], "ωB97M-V_bond_orders": [0.55, 0.55]}, {"donor": "OH", "B3LYP-D4_lengths_Å": [1.979], "ωB97M-V_bond_orders": [0.75]}, {"donor": "H₂O", "B3LYP-D4_lengths_Å": [2.246, 2.248, 2.29], "ωB97M-V_bond_orders": [0.29, 0.29, 0.26]}], "ωB97M-V_charges_e": {"Sc": 1.37, "C₆H₄O₂": -1.31, "H₂O, on average": 0.16, "OH": -0.55}, "most_positive_proton": {"on": "O", "ωB97M-V_charge_e": 0.438, "B3LYP-D4_bond_length_Å": 0.971}, "ωB97M-V_levels_eV": {"highest filled": -7.4, "lowest empty": 0.553}, "ωB97M-V_dipole_D": 16.11, "ωB97M-V_SMD_solvation_energy_kJ_per_mol": -218.5, "CCSD_T1_diagnostic": 0.0147, "B3LYP-D4_zero_point_energy_kJ_per_mol": 446.1, "symmetry_number": 1, "searched": {"relaxations by the learned potential": 176, "constitutions ranked by DFT": 28, "forms that DFT began to relax": 9}, "other_forms": [{"form": "[Sc(C₆H₄O₂)(OH)(H₂O)₄]", "spin": "singlet", "shape": "pentagonal bipyramidal", "donors": {"phenolic O of C₆H₄O₂": 2, "H₂O": 4, "OH": 1}, "free_energy_above_it_with_no_outer_waters_kJ_per_mol": {"ωB97M-V": 14.4, "PBE0-D3(BJ)": 18.3, "r²SCAN-D4": 10.9, "LC-ωPBE-D3(BJ)": 20.5}}], "B3LYP-D4_harmonic_wavenumbers_cm⁻¹": "34 52 58 78 85 113 120 132 138 149 153 164 172 178 210 251 258 272 284 320 326 340 354 390 448 468 470 492 533 542 543 584 603 630 754 767 810 869 871 938 981 1038 1104 1142 1219 1279 1282 1364 1471 1510 1559 1571 1584 1615 1620 3162 3168 3176 3187 3755 3757 3759 3830 3832 3833 3840", "B3LYP-D4_atoms_Å": "Sc 0.000 0.000 0.000; O 1.704 1.046 0.458; C 2.161 1.837 -0.529; C 3.322 2.613 -0.450; C 3.714 3.411 -1.541; C 2.945 3.433 -2.708; C 1.776 2.657 -2.800; C 1.375 1.859 -1.723; O 0.276 1.087 -1.715; H 3.917 2.590 0.468; H 4.623 4.014 -1.470; H 3.250 4.053 -3.555; H 1.167 2.668 -3.709; O -1.670 -1.203 -0.898; O 0.336 -1.388 1.736; O 1.167 -1.690 -1.012; O -1.400 0.953 1.023; H 1.497 -2.447 -0.503; H -1.305 1.871 1.311; H 1.167 -1.879 1.837; H -1.535 -2.076 -1.299; H 0.098 -1.077 2.624; H -2.554 -1.216 -0.498; H 1.907 -1.410 -1.574", "forms_compared_with_outer_waters": {"about": "Each is from its own search, and as DFT left it. Their free energies are by ωB97M-V and the learned potential's vibrations, and are unsure by about 10 kJ/mol. ", "forms": [{"form": "[Sc(C₆H₄O₂)(OH)(H₂O)₃]", "spin": "singlet", "shape": "octahedral", "donors": {"phenolic O of C₆H₄O₂": 2, "H₂O": 3, "OH": 1}, "free_energy_kJ_per_mol": 0}, {"form": "[Sc(C₆H₄O₂)(OH)(H₂O)₄]", "spin": "singlet", "shape": "pentagonal bipyramidal", "donors": {"phenolic O of C₆H₄O₂": 2, "H₂O": 4, "OH": 1}, "free_energy_kJ_per_mol": 4}]}, "its_clusters_with_outer_waters": [{"hydrogen_bonds_given_to_the_outer_waters": 6, "hydrogen_bonds_taken_from_them": 7, "ωB97M-V_charge_on_them_e": 0.02, "B3LYP-D4_bonds_to_the_centre_Å": {"phenolic O of C₆H₄O₂": [2.066, 2.095], "OH": [2.039], "H₂O": [2.182, 2.209, 2.236]}, "ωB97M-V_chemical_potential_less_that_with_no_outer_waters_kJ_per_mol": -37.6}], "the_first_cluster's_B3LYP-D4_atoms_Å": "Sc 0.000 0.000 0.000; O 1.643 1.239 0.392; C 1.904 2.152 -0.570; C 2.953 3.073 -0.511; C 3.143 3.985 -1.564; C 2.285 3.974 -2.666; C 1.224 3.053 -2.731; C 1.026 2.141 -1.689; O 0.042 1.222 -1.665; H 3.617 3.070 0.357; H 3.966 4.702 -1.515; H 2.434 4.683 -3.485; H 0.545 3.039 -3.588; O -1.775 -1.077 -0.670; O 0.740 -1.238 1.709; O 1.156 -1.550 -1.068; O -1.267 0.977 1.263; H 0.777 -2.459 -1.149; H -0.812 1.627 1.823; H 1.653 -1.554 1.609; H -1.743 -1.576 -1.537; H 0.685 -0.818 2.611; H -2.703 -0.716 -0.583; H 2.092 -1.680 -0.749; O 3.800 0.120 1.621; H 3.007 0.577 1.242; H 3.532 -0.191 2.515; O 0.427 -0.007 4.077; H 0.571 0.902 3.714; H -0.539 -0.185 3.998; O -1.277 -3.212 1.158; H -0.525 -2.714 1.537; H -1.692 -2.536 0.583; O -1.528 -2.405 -2.960; H -0.932 -3.082 -2.582; H -0.946 -1.726 -3.381; O -0.020 -4.017 -1.186; H 0.533 -4.811 -1.146; H -0.459 -3.937 -0.305; O 0.970 2.340 2.777; H 1.634 2.957 3.118; H 1.331 1.991 1.921; O -4.258 -0.120 -0.501; H -4.065 0.803 -0.188; H -4.750 -0.537 0.222; O -2.190 -0.576 3.240; H -2.125 -1.492 2.928; H -1.912 -0.026 2.453; O -3.344 2.293 0.287; H -3.798 2.710 1.034; H -2.540 1.838 0.684; O 3.660 -1.895 -0.165; H 3.777 -1.203 0.543; H 3.754 -2.745 0.291; O 3.118 -0.807 4.187; H 2.154 -0.653 4.273; H 3.220 -1.769 4.240; O -0.046 -0.293 -3.900; H -0.503 0.211 -4.590; H -0.038 0.303 -3.103"}], "run_times": ["a search by a learned potential (OrbMol-v2, with a cheap continuum), with single points and forces by B3LYP-D4 in C-PCM water in PySCF, 2 runs (33 to 34 atoms): 1,352 to 1,579 s each on 8 vCPUs (AMD EPYC).", "relaxation of the likeliest forms by B3LYP-D4 in C-PCM water, in PySCF, 2 runs (30 to 31 atoms): 944 to 1,013 s each on 16 vCPUs (AMD EPYC).", "a search by a learned potential (OrbMol-v2, with a cheap continuum), with single points by B3LYP-D4 in C-PCM water in PySCF (3 atoms): 18 s on 8 vCPUs (AMD EPYC).", "relaxation of the likeliest forms by B3LYP-D4 in C-PCM water, in PySCF (3 atoms): 17 s on 4 vCPUs (AMD EPYC).", "vibrations by B3LYP-D4 in C-PCM water, in PySCF (3 atoms): 5 s on 4 vCPUs (AMD EPYC).", "def2-TZVPD single points in PySCF, in four functionals in SMD water, and in ωB97M-V also in C-PCM and a vacuum, 5 runs (3 to 25 atoms): 11 to 1,467 s each on 4 vCPUs (AMD EPYC).", "def2-TZVPD single points in PySCF, in four functionals in SMD water, and in ωB97M-V also in C-PCM and a vacuum, 4 runs (27 to 28 atoms): 850 to 947 s each on 8 vCPUs (AMD EPYC, Intel Xeon).", "vibrations by B3LYP-D4 in C-PCM water, in PySCF, 5 runs (24 to 28 atoms): 663 to 1,481 s each on 16 vCPUs (AMD EPYC, Intel Xeon).", "a search for forms with more bound waters by a learned potential (OrbMol-v2, with a cheap continuum), with single points by B3LYP-D4 in C-PCM water in PySCF, 2 runs (30 to 31 atoms): 124 to 159 s each on 8 vCPUs (AMD EPYC, Intel Xeon).", "a search of outer waters by a learned potential (OrbMol-v2, with a cheap continuum), 5 runs (60 to 67 atoms): 966 to 1,546 s each on 32 vCPUs (AMD EPYC, Intel Xeon).", "relaxation with outer waters by B3LYP-D4 in C-PCM water, in PySCF, 3 runs (63 to 67 atoms): 972 to 1,068 s each on 32 vCPUs (AMD EPYC, Intel Xeon).", "def2-TZVPD single points in PySCF, in three functionals in SMD water, 5 runs (60 to 67 atoms): 849 to 2,338 s each on 32 vCPUs (AMD EPYC, Intel Xeon).", "relaxation with outer waters by B3LYP-D4 in C-PCM water, in PySCF, 2 runs (60 to 61 atoms): 894 to 1,770 s each on 16 vCPUs (AMD EPYC, Intel Xeon).", "vibrations with outer waters by B3LYP-D4 in C-PCM water, in PySCF, 6 runs (60 to 61 atoms): 2,172 to 3,277 s each on 32 vCPUs (AMD EPYC, Intel Xeon)."]}